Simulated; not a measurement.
{"formula": "NaTl3Be2Cl8", "space_group": "P-3m1", "property": "band gap", "method": {"name": "HSE06, without phonons or spin–orbit coupling, but for the values that name the coupling", "program": "dft", "known_error": "In our tests on ten halides of Tl or Pb, HSE06 without spin–orbit coupling missed the measured gap by 0.3 eV on average, either way."}, "notes": ["The change that spin–orbit coupling makes to the gap is from HSE06 made self-consistent with it.", "In our tests on five halides of Tl or Pb, HSE06's gap with the coupling was 0.4 to 1.0 eV narrower than the measured one."], "values": {"band_gap_eV": 5.29, "gap_type": "direct", "valence_top_at": "L", "conduction_bottom_at": "L", "least_direct_gap_eV": 5.29, "band_gap_with_spin_orbit_eV": 4.99, "least_direct_gap_with_spin_orbit_eV": 4.99}, "structure": {"cell": {"a": 6.802, "c": 8.699}, "sites": [["Na", "1a", 0, 0, 0], ["Tl", "1b", 0, 0, 0.5], ["Tl", "2d", "1/3", "2/3", 0.1406], ["Be", "2d", "1/3", "2/3", 0.7119], ["Cl", "2d", "1/3", "2/3", 0.4849], ["Cl", "6i", 0.1733, 0.8267, 0.8001]], "relaxed_in": "r²SCAN+rVV10", "starting_structure": "a calculated one, made by putting other elements into a structure from the Materials Project or the Crystallography Open Database and relaxing it with the learned potential PET-OMat"}, "ground_state": {"method": "r²SCAN+rVV10", "program": "dft", "energy_above_hull_meV_per_atom": 21, "band_gap_eV": 4.7, "band_gap_with_spin_orbit_eV": 4.37, "magnetic_order": "none"}, "run_times": {"this_property": ["HSE06 single point with band energies, 2 runs (14 atoms, 18 k-points): 7 s (bands at 1 k-point) and 17 s (bands at 3 k-points) on 16 vCPUs (AMD EPYC).", "HSE06+SOC single point with band energies (14 atoms, 18 k-points, bands at 1 k-point): 49 s on 16 vCPUs (AMD EPYC).", "Together these used 19 vCPU-minutes."]}}